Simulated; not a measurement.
{"formula": "Ca3Fe2N4", "space_group": "Imm2", "property": "lattice thermal conductivity", "of": {"temperature_K": 600}, "method": {"name": "the phonons' Boltzmann equation with three-phonon, four-phonon and isotope scattering but none by spins, and wave-like tunnelling between branches, on forces from r²SCAN", "program": "The DFT code, phono3py 4.13 and FourPhonon 1.3, with our own scripts for the force constants", "known_error": "In our test of r²SCAN near 300 K on 7 crystals with such strongly damped phonons, it was typically a factor of 1.4 from the measured value, and mostly too low. None of those was a metal or a magnet, or held hydrogen."}, "notes": ["The crystal is taken as perfectly ordered, and any mixing of its elements on one kind of site, as in a solid solution, would usually lower the conductivity, and greatly if their masses differ widely.", "The conductivity is a mean over directions, for the perfect lattice as it is at 0 K, whether or not that survives to this temperature.", "The force constants were fitted to the forces in 78 randomly displaced supercells, with Born charges found by perturbation theory with PBEsol+U, on the crystal as relaxed in that, with a U of 3.5 eV on Fe.", "The strongest bonds set the cubic forces' share, which says little of a loosely held atom.", "The carriers' medians are weighted by the heat that each mode carries, and that of the free path needn't be the product of the other two. These medians follow whichever modes still carry the heat, so more scattering can raise them.", "The carriers' speed along a direction is only its part that way, and the figures that name no direction are of the mean.", "Branches are counted from the lowest at each wavevector.", "The phonons' mesh has 1,170 wavevectors, and a listed mode's share of the heat is that of all its equivalent wavevectors together. The modes nearest Γ also stand for the longer waves that the mesh misses, so their shares, and those of the lowest frequencies, depend on the mesh. The four-phonon rates are sampled at random, so the lifetime and share of a mode that is scattered mostly that way can be far off.", "Tunnelling between branches is in the conductivity, and is left out of the shares of the heat and of the medians.", "An element's sites are numbered in the order in which the structure lists them.", "The heat capacity and the diffusivity too are the vibrations' alone.", "Wavevectors q are in the reciprocal axes of the conventional cell.", "The remaining notes are on the crystal's structure and ground state.", "r²SCAN can choose the wrong magnetic order, or give one to a crystal that really has none."], "caution": "Some of these results are doubtful; see the notes after them.", "values": {"conductivity_W_per_m_K": 1.9, "conductivity_by_axis_W_per_m_K": {"a": 1.8, "b": 2.6, "c": 1.2}, "isotopically_pure_conductivity_W_per_m_K": 1.9, "conductivity_in_100_nm_grains_W_per_m_K": 1.6, "conductivity_by_axis_within_one_100_nm_grain_W_per_m_K": {"a": 1.3, "b": 2.2, "c": 1.1}, "frequency_below_which_heat_is_carried_in_100_nm_grains_cm-1": {"50%": 79, "90%": 237}, "percent_of_heat_by_the_lowest_three_branches_in_100_nm_grains": 67, "lattice_thermal_diffusivity_mm2_per_s": 0.79, "isochoric_heat_capacity_MJ_per_m3_K": 2.37, "heat_carriers": {"median_free_path_nm": 6.9, "median_speed_km_per_s": 2.9, "median_lifetime_ps": 2.3, "percent_of_heat_capacity_that_carries_half_the_heat": 0.86}, "heat_carriers_along_the_best_direction": {"median_speed_km_per_s": 2.7, "median_lifetime_ps": 1.6, "percent_of_heat_capacity_that_carries_half_the_heat": 0.64}, "heat_carriers_along_the_worst_direction": {"median_speed_km_per_s": 2.1, "median_lifetime_ps": 1.5, "percent_of_heat_capacity_that_carries_half_the_heat": 0.82}, "frequency_below_which_heat_is_carried_cm-1": {"50%": 65, "90%": 208}, "percent_of_heat_by_frequency_cm-1": {"0 to 50": 37, "50 to 100": 32, "100 to 150": 13, "150 to 200": 7, "200 to 250": 3, "250 to 300": 2, "over 300": 5}, "percent_of_heat_by_branch": {"1": 24, "2": 29, "3": 20, "4": 4, "5": 5, "6": 3, "7 to 27": 15}, "modes_that_carry_the_most_heat": [{"branch": 1, "at": "q = (0, 1/5, 0)", "equivalent_wavevectors": 2, "frequency_cm-1": 21, "speed_km_per_s": 3.3, "lifetime_ps": 62, "percent_of_heat": 4.5}, {"branch": 2, "at": "q = (1/13, 0, 0)", "equivalent_wavevectors": 2, "frequency_cm-1": 17, "speed_km_per_s": 3.2, "lifetime_ps": 78, "percent_of_heat": 4.1}, {"branch": 1, "at": "q = (1/13, 0, 0)", "equivalent_wavevectors": 2, "frequency_cm-1": 14, "speed_km_per_s": 2.7, "lifetime_ps": 110, "percent_of_heat": 3.9}, {"branch": 1, "at": "q = (0, 0, 1/9)", "equivalent_wavevectors": 2, "frequency_cm-1": 15, "speed_km_per_s": 2.4, "lifetime_ps": 63, "percent_of_heat": 2.4}, {"branch": 1, "at": "q = (0, 1/5, 1/9)", "equivalent_wavevectors": 4, "frequency_cm-1": 26, "speed_km_per_s": 3.0, "lifetime_ps": 23, "percent_of_heat": 2.2}, {"branch": 3, "at": "q = (1/13, 1/5, 1/9)", "equivalent_wavevectors": 8, "frequency_cm-1": 65, "speed_km_per_s": 6.1, "lifetime_ps": 3.0, "percent_of_heat": 2.2}, {"branch": 3, "at": "q = (1/13, 1/5, 0)", "equivalent_wavevectors": 4, "frequency_cm-1": 56, "speed_km_per_s": 6.2, "lifetime_ps": 5.0, "percent_of_heat": 2.0}, {"branch": 3, "at": "q = (1/13, 0, 0)", "equivalent_wavevectors": 2, "frequency_cm-1": 32, "speed_km_per_s": 5.8, "lifetime_ps": 12, "percent_of_heat": 2.0}], "heat_capacity_weighted_anharmonic_linewidth_percent_of_frequency": 6.0, "that_linewidth_without_four_phonon_scattering_percent": 3.7, "cubic_forces_at_classical_thermal_displacements_percent_of_harmonic": 23, "four_phonon_percent_of_heat_carrying_phonons_scattering": 22, "tunnelling_percent_of_conductivity": 21}, "structure": {"cell": {"a": 4.822, "b": 10.27, "c": 5.906}, "sites": [["Ca", "2a", 0, 0, 0], ["Ca", "4d", 0, 0.3124, 0.2837], ["Fe", "4d", 0, 0.3846, 0.806], ["N", "2b", 0, 0.5, 0.0287], ["N", "2b", 0, 0.5, 0.5681], ["N", "4d", 0, 0.2211, 0.87]], "relaxed_in": "r²SCAN", "starting_structure": "a calculated one from the Materials Project"}, "ground_state": {"method": "r²SCAN", "program": "dft", "energy_above_hull_meV_per_atom": 88, "magnetic_order": "antiferromagnetic"}, "notes_on_the_results": {"notes": ["The forces are those of the antiferromagnetic state that was calculated, at 0 K. Its spins then have less symmetry than the crystal, so the fit averages the force constants over their domains, and misses the harmonic forces by 1.0%. Heat that the spins carry is left out, and so is their scattering of phonons. That scattering would lower the lattice's part, above all where the spins are disordered. In our test at 300 K, MnF₂, MnO and MnTe, and NiO and Fe₂O₃ with a U, came out at 0.7 to 1.4 times their measured conductivities, but Cr₂O₃ at 3.4 times.", "The conductivity would be 29% higher without four-phonon scattering, and 1% lower in the relaxation-time approximation.", "Our own correction for the longest sound waves, which phono3py's mesh samples poorly, gives 10% of the conductivity.", "The grains' walls are taken to scatter every phonon. The conductivity in grains includes 0.39 W/(m K) of tunnelling, which was calculated again with the walls' scattering added to the modes' widths. The values by axis within one grain include tunnelling.", "Tunnelling isn't calculated again for the mean values without four-phonon scattering and with one isotope of each element, but is held at 0.39 W/(m K).", "By the fitted force constants, the lowest optical mode at Γ is 98 cm⁻¹, moving the atoms mostly along c, with 89% of its kinetic energy on Ca (67% on Ca1 and 21% on Ca2); and the lowest mode of the waves that double the cell, at q = (1/2, 1/2, 0), is 53 cm⁻¹, with 59% of its kinetic energy on Ca (58% on Ca1), 25% on Fe and 16% on N (12% on N1). A mode can be low because its atoms are heavy, so these shares needn't show which atom is held most loosely.", "At 600 K its phonons are strongly damped. Heat then also shifts their frequencies, which is left out, and can change the value by a third or more.", "A separate calculation of its harmonic spectrum, by frozen waves, found no imaginary mode at its own wavevectors.", "The remaining notes are on the crystal's structure and ground state.", "Without a U, the gap in r²SCAN of a compound with moments on an open d shell can be several times too narrow."]}, "run_times": {"this_property": ["Drawing of randomly displaced supercells: 2 s on 4 vCPUs (AMD EPYC).", "r²SCAN single point, 82 runs (spin-polarised): from 20 s (54 atoms, 2×2×2 k-mesh) to 92 s (90 atoms, 12 k-points) on 16 vCPUs, summing to 62 min.", "PBEsol+U single point, 4 runs (18 atoms, spin-polarised): from 12 s (18 k-points, light settings) to 17 s (32 k-points) on 4 vCPUs (AMD EPYC), summing to 57 s.", "PBEsol+U single point (18 atoms, 128 k-points, spin-polarised): 22 s on 16 vCPUs (AMD EPYC).", "PBEsol+U search for the lowest filling of the orbitals, 2 runs (18 atoms, 8 k-points, spin-polarised, light settings): 12 to 14 s each on 4 vCPUs (AMD EPYC).", "PBEsol+U relaxation (18 atoms, 63 k-points, spin-polarised, 5 steps): 19 s on 16 vCPUs (AMD EPYC).", "PBEsol+U single point with band energies, 2 runs (18 atoms, 128 k-points, spin-polarised): 22 s (bands at 16 k-points) and 47 s (bands at 147 k-points) on 16 vCPUs (AMD EPYC).", "PBEsol+U DFPT permittivity and Born charges with their ground state (18 atoms, 128 k-points, further k-points of its own for the field's response, spin-polarised): 84 s on 16 vCPUs (AMD EPYC).", "phono3py and FourPhonon, phonon Boltzmann transport with three-phonon scattering and randomly sampled four-phonon processes, after a fit of force constants to given forces (9 atoms, 1,170 three-phonon q-points): 4.7 min on 16 vCPUs (AMD EPYC).", "Together these used 19 vCPU-hours."]}}